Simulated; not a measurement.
{"formula": "Ba3SrMg2Si4O14", "space_group": "Cm", "property": "refractive index and optical absorption", "method": {"name": "r²SCAN by independent particles, moved to HSE06's gap, without excitons, local fields, phonons or spin–orbit coupling", "program": "dft", "known_error": "In our tests on 54 crystals with direct gaps over 1.2 eV, it missed the refractive index measured below the gap by 3% on average, while Abbe numbers were about a quarter too high, and absorption near the edge was often only half the measured."}, "notes": ["The onsets share the error of HSE06's gap. In our tests on 19 crystals other than halides to which it gave over 6 eV, HSE06 missed the measured gap, mostly an edge of absorption, by 0.65 eV on average, and was usually too narrow.", "The remaining notes are on the crystal's structure and ground state.", "The gap in r²SCAN is typically 20 to 30% too narrow, by our tests."], "values": {"refractive_index_at_long_wavelengths": 1.65, "electronic_permittivity": 2.74, "refractive_index_at_589_nm": 1.67, "refractive_index_at_589_nm_by_polarisation": {"along a": 1.66, "along b": 1.66, "along c": 1.68}, "birefringence_at_long_wavelengths": 0.017, "birefringence_at_589_nm": 0.018, "abbe_number": 64, "onset_of_direct_absorption_at_1_per_μm_eV": 6.79, "onset_above_band_gap_eV": 0.51, "onset_of_direct_absorption_at_10_per_μm_eV": 7.49, "direct_absorption_at_589_nm_per_μm": 0, "efficiency_of_an_ideal_solar_cell_0.5_μm_thick_by_direct_absorption_percent": 0.0}, "structure": {"cell": {"a": 11.496, "b": 11.617, "c": 5.345, "beta": 90.53}, "sites": [["Ba", "2a", 0, 0, 0], ["Ba", "4b", 0.1613, 0.3345, 0.9776], ["Sr", "2a", 0.3289, 0, 0.9949], ["Mg", "4b", 0.413, 0.2492, 0.4835], ["Si", "2a", 0.5185, 0, 0.4359], ["Si", "2a", 0.7974, 0, 0.4444], ["Si", "4b", 0.1694, 0.1354, 0.5338], ["O", "2a", 0.1695, 0, 0.6394], ["O", "2a", 0.5114, 0, 0.7358], ["O", "2a", 0.6583, 0, 0.3515], ["O", "2a", 0.8015, 0, 0.7447], ["O", "4b", 0.0522, 0.191, 0.6547], ["O", "4b", 0.173, 0.1354, 0.2332], ["O", "4b", 0.2819, 0.191, 0.6767], ["O", "4b", 0.3521, 0.3863, 0.3103], ["O", "4b", 0.4649, 0.1132, 0.2949]], "relaxed_in": "r²SCAN", "starting_structure": "a calculated one from the Materials Project"}, "ground_state": {"method": "r²SCAN", "program": "dft", "energy_above_hull_meV_per_atom": 1, "magnetic_order": "none"}, "notes_on_the_results": {"notes": ["Every transition is moved up by 1.07 eV, which makes the least direct gap 6.41 eV, as in HSE06. The band gap in HSE06 is 6.28 eV, and without phonons nothing is absorbed between the two.", "The transition across r²SCAN's least direct gap, at Γ, is weak: its Kane energy 2|p|²/m is 0.13 eV, as a mean over polarisations. That is summed over the 2 transitions within about 0.03 eV of the lowest. The first transition at that point whose mean Kane energy is 1 eV or more lies 0.66 eV higher.", "Direct absorption that is under 1 per μm, but can still matter in a thick piece, begins at the least direct gap of 6.41 eV.", "Some polarisation reaches 1 per μm at 6.76 eV, and at 7.01 eV all of them do, a spread of 0.26 eV. The first polarisation lies along b and the last at 9° from c, 90° apart.", "Up to 13 eV, the mean ε₂, smoothed, has a peak of 3.1 at 9.9 eV."]}, "run_times": {"this_property": ["HSE06 single point with band energies (24 atoms, 16 k-points, bands at 1 k-point): 34 s on 16 vCPUs (AMD EPYC).", "r²SCAN single point with independent-particle optics, 2 runs (24 atoms, 48 k-points): 44 s (1 k-point for the optics, 67 empty bands) and 31 min (95 empty bands) on 4 vCPUs (AMD EPYC).", "Together these used 2.2 vCPU-hours."]}}